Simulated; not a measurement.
{"formula": "PtSb2", "space_group": "Pa-3", "property": "the elastic constants, and the bulk, shear and Young's moduli", "method": {"name": "small strains, starting from the crystal as relaxed in MS2", "program": "VASP 6.6.1", "run_in": "MS2", "as_run": ["VASP strained the relaxed crystal, in MS2."], "in_general": "The cell is strained slightly along each independent direction, its atoms are relaxed, and the elastic constants are read from the stresses, in the ground state's own method and magnetic order. The moduli are Hill's means for a dense polycrystal at 0 K. They say how a perfect crystal gives at first, and nothing of when it yields or breaks. Our DFT code, VASP or ABINIT gives the forces and stresses, and our own scripts fit the constants to them. Outside our DFT code they also relax the atoms, and they correct VASP's stress for its cutoff."}, "notes": ["VASP strained the relaxed crystal, in MS2."], "structure": {"cell": {"a": 6.464}, "sites": [["Pt", "4a", 0, 0, 0], ["Sb", "8c", 0.374, 0.374, 0.374]], "relaxed_in": "MS2", "starting_structure": "a measured one from the Crystallography Open Database"}, "values": {"bulk_modulus_in_GPa": 123, "shear_modulus_in_GPa": 67, "Young's_modulus_in_GPa": 170}, "notes_on_the_results": {"notes": ["Elastic constants in GPa (atoms relaxed under strains of about 2%): C₁₁ = 245, C₁₂ = 61.2, C₄₄ = 54.1.", "A polycrystal, by Hill's mean: bulk modulus 123 GPa, shear modulus 67.0 GPa, Young's modulus 170 GPa, Poisson's ratio 0.27."]}, "run_times": {"this_calculation": ["The learned potential PET-OMat, finite-difference Hessian to precondition DFT's relaxation, 2 runs (12 atoms): 12 to 13 s each on 4 vCPUs (AMD EPYC).", "VASP, MS2 relaxation in a fixed cell for the elastic constants, 2 runs (12 atoms, 9×9×9 k-mesh): 43 min (5 steps) and 49 min (4 steps) on 32 vCPUs.", "Together these used 49 vCPU-hours."]}}